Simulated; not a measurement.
{"formula": "CrSnS3", "space_group": "R-3", "property": "electronic permittivity and Born charges", "method": {"name": "HSE06 perturbation theory, with the ions held, on the structure from r²SCAN+rVV10, in its magnetic order", "program": "dft", "known_error": "In our tests of HSE06 on 15 magnetic insulators, beside four in which it gave no value or didn't finish, the electronic permittivity was typically 6% from the measured one, and no crystal's mean error was much over 10%, except in two compounds of Eu, whose values were 20 and 51% too high, but no tested crystal was made of layers or chains."}, "notes": ["The indices and the reflectance, at normal incidence, hold well below the gap and above the vibrations, and the polarisability is by Clausius and Mossotti's relation. A single permittivity is a mean over directions, and the single index and the reflectance follow from the mean electronic permittivity. The principal indices are listed lowest first, and the birefringence is their spread.", "Tensors have x along a and y in the plane of a and b, and a Born tensor is that of the atom at its site's listed position, with a row for each direction of the field. An element's sites are numbered in the structure's order.", "The structure's stability wasn't tested in HSE06.", "The values leave out spin–orbit coupling.", "The remaining notes are on the crystal's structure and ground state.", "Without a U, the gap in r²SCAN+rVV10 of a compound with moments on an open d shell can be several times too narrow.", "r²SCAN+rVV10 can choose the wrong magnetic order, or give one to a crystal that really has none."], "caution": "Some of these results are doubtful; see the notes after them.", "values": {"electronic_permittivity": 8.48, "refractive_index": 2.91, "principal_refractive_indices": [2.649, 3.034, 3.034], "birefringence": 0.385, "reflectance_below_the_gap": 0.239, "electronic_polarisability_Å3_per_formula_unit": 17.8, "electronic_permittivity_tensor": [[9.21, 0, 0], [0, 9.21, 0], [0, 0, 7.02]], "born_charges_e": [{"site": "Cr1", "mean": 2.24, "tensor": [[2.93, -0.22, 0], [0.22, 2.93, 0], [0, 0, 0.85]]}, {"site": "Cr2", "mean": 2.17, "tensor": [[2.79, 0.57, 0], [-0.57, 2.79, 0], [0, 0, 0.92]]}, {"site": "Sn1", "mean": 3.97, "tensor": [[4.64, -0.42, 0], [0.42, 4.64, 0], [0, 0, 2.63]]}, {"site": "Sn2", "mean": 3.17, "tensor": [[2.91, -0.05, 0], [0.05, 2.91, 0], [0, 0, 3.7]]}, {"site": "S1", "mean": -2.27, "tensor": [[-2.47, 0.6, 0.01], [0.46, -2.4, -1.13], [-0.04, -0.45, -1.94]]}, {"site": "S2", "mean": -1.58, "tensor": [[-2.03, -0.24, 0.25], [-0.18, -1.94, -0.31], [0.11, -0.07, -0.76]]}]}, "structure": {"cell": {"a": 6.187, "c": 37.921}, "sites": [["Cr", "6c", 0, 0, 0.0899], ["Cr", "6c", 0, 0, 0.424], ["Sn", "6c", 0, 0, 0.2319], ["Sn", "6c", 0, 0, 0.3219], ["S", "18f", 0, 0.3405, 0.7215], ["S", "18f", 0.0016, 0.6339, 0.7933]], "relaxed_in": "r²SCAN+rVV10", "starting_structure": "a guess, made by putting other elements into a structure that a learned potential had relaxed, and scaling its cell"}, "ground_state": {"method": "r²SCAN+rVV10", "program": "dft", "energy_above_hull_meV_per_atom": 65, "magnetic_order": "antiferromagnetic", "kind_of_order_is_decided_in_this_method": false}, "notes_on_the_results": {"notes": ["Where the gap without exact exchange is narrow or closed, as it is here, HSE06's electronic permittivity can be far off.", "The remaining notes are on the crystal's structure and ground state.", "The crystal's relaxation began in space group R-3 with 10 atoms in the primitive cell, and didn't keep that symmetry.", "The magnetic order is undecided, since the lowest states are too close to rank with confidence.", "The pattern of the opposed spins is in doubt, since the order that was lowest in rougher runs seems to lack a change of structure by which the ground state gained."]}, "run_times": {"this_property": ["HSE06 single point (40 atoms, 16 k-points, spin-polarised): 3.3 min on 16 vCPUs (Intel Xeon).", "HSE06 DFPT permittivity and Born charges with their ground state (40 atoms, 16 k-points, further k-points of its own for the field's response, spin-polarised): 23 min on 32 vCPUs (AMD EPYC).", "Together these used 13 vCPU-hours."]}}